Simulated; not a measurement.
{"formula": "GeSi3", "space_group": "P-4m2", "property": "a dopant's or impurity's charge states, levels and formation energy", "of": {"defect": "Re on Si's site", "site": ["Si", "1c", 0.5, 0.5, 0.5]}, "series": ["Guests on Si's site in GeSi3 (P-4m2)", "Re on Si's site in different crystals"], "results": {"r²SCAN": {"method": {"name": "r²SCAN supercell at one k-point, searched from several starting structures in PBEsol, corrected for its size, and set against HSE06's band edges, with the energies of the states that are stable or nearly so from a larger supercell of 96 atoms at four k-points", "program": "VASP 6.6.1 for the supercells and the alignment of the band edges, and our DFT code for the host's permittivities, gap in HSE06 and competing phases, with our own scripts for the search, the relaxations and the size correction", "known_error": "As it's run here, against 33 measured levels of 4d and 5d metals on a site (21 in Si or Ge), this method was 0.18 eV off on average, or 14% of the gap (35% at worst), and mostly too high, where guessing mid-gap is 26% off. Any that it didn't find in the gap (5) count as at its edge. That passed our mark. For impurities of all sorts it missed our pass mark in Ge, since it lacked over a fifth of the levels and it often mistook the change from one guest to another: 29 levels were 24% of the gap off on average, and mostly too high. The tests of the method as it's run here weren't blind: the calculation, and our rules for which values count, were refined after results on those cases had been seen, though nothing was fitted to them. Formation energies were checked only for 8 interstitial 3d metals in Si, and were 0.43 eV (16%) from measured ones on average, and mostly too low.", "formation_energies": "They are VASP's, all lowered by 0.01 eV, which is our DFT code's difference from it on single points at a charge of −1, each with its own elements. That is because VASP's PAW files here are lighter."}, "values": {"host_band_gap_in_HSE06_eV": 0.92, "stable_charges": [0, -1], "transition_levels": [{"charges": "0/-1", "above_valence_band_eV": 0.32, "below_conduction_band_eV": 0.6}], "formation_energy_with_fermi_level_at_valence_band_top_eV": {"+1": 3.9, "0": 3.85, "-1": 4.17}, "formation_energy_with_fermi_level_in_mid_gap_eV": 3.7, "growth_for_these_energies": {"favours_the_defect": "most", "chemical_potentials_from_elements_at_0_K_eV": {"Re": -1.16, "Si": 0.0}, "in_equilibrium_with": ["the phases into which the crystal would decompose, in its place", "elemental Si", "solid Re₄Si₇ from the Materials Project"]}, "unpaired_electrons": {"0": 1, "-1": 0}}, "bader_charges": {"method": "Bader's partition of r²SCAN's density in our DFT code, on VASP's structures and spins, in units of e. They are usually much smaller than formal charges.", "doubt": "For this defect, or for many in silicon, our DFT code warned of the partition, or left some electrons in basins without a nucleus. So all these charges may be far off.", "by_the_cell's_charge": {"0": {"guest": -1.1, "atom_that_it_replaces": 0.05, "nearest_neighbours": [{"element": "Si", "count": 4, "mean_charge": 0.47, "in_the_perfect_crystal": 0.17}]}, "−1": {"guest": -1.25, "atom_that_it_replaces": 0.05, "nearest_neighbours": [{"element": "Si", "count": 4, "mean_charge": 0.56, "in_the_perfect_crystal": 0.17}]}}}, "second_code": {"method": "Our DFT code repeated the stable states in r²SCAN as single points on VASP's structures and spins, with its own PAW files and its own energies of the elements. It then searched each for a lower electronic state, with the spin free and the atoms held. The structures, the band edges, any change in a larger supercell and any hydrogen-like estimate are taken from the first calculation, so those aren't checked.", "levels_above_valence_band": {"(0/−1)": {"VASP_eV": 0.32, "dft_eV": 0.32, "difference_as_percent_of_the_gap": -0.6}}, "formation_energy_from_the_elements_in_mid_gap": {"VASP_eV": 2.56, "dft_eV": 2.55, "difference_as_percent": -0.5}, "search_by_charge": {"0": "It found no state more than 0.05 eV lower.", "−1": "It found no state more than 0.05 eV lower."}}, "g0w0": {"method": "Our DFT code ran G₀W₀ from r²SCAN, without spin–orbit coupling, on the host's own cell, with a k-mesh of 4×4×3, and on the defect's closed shells, with the supercell's 48 sites and one k-point. A closed shell's quasiparticle gives the level with the atoms held, and our own code corrects that for the cell's size, taking its charge as a point. VASP's energy of the relaxation that follows is added where an electron leaves, and subtracted where one arrives. A level that takes several electrons at once is the mean of its steps. These levels weren't converged in the cell's size or checked against measurements, and a d or f level can depend strongly on the functional from which G₀W₀ starts.", "host's_gap_eV": 1.05, "levels": {"(0/−1)": {"r²SCAN's_level_as_percent_of_HSE06's_gap": 35, "G₀W₀'s_level_above_its_valence_band_eV": 0.39, "as_percent_of_its_gap": 37, "steps": [{"from_charge": -1, "to_charge": 0, "G₀W₀'s_level_with_the_atoms_held_eV": 0.32, "r²SCAN's_relaxation_energy_eV": 0.06}]}}}}, "HSE06": {"method": {"name": "HSE06 supercell at one k-point, with the atoms relaxed from where r²SCAN left them after a search in PBEsol, and corrected for its size, with r²SCAN's changes of energy in a larger supercell of 96 atoms at four k-points", "program": "Our DFT code, after the semilocal runs in VASP 6.6.1, with our own scripts for the search, the relaxations and the size correction", "known_error": "As it's run here, against 33 measured levels of 4d and 5d metals on a site (21 in Si or Ge), this method was 0.12 eV off on average, or 10% of the gap (32% at worst), and mostly too high, where guessing mid-gap is 26% off. Any that it didn't find in the gap (6) count as at its edge. That passed our mark. For impurities of all sorts it missed our pass mark in Ge, since it lacked over a fifth of the levels and it often mistook the change from one guest to another: 30 levels were 24% of the gap off on average, and mostly too high. The tests of the method as it's run here weren't blind: the calculation, and our rules for which values count, were refined after results on those cases had been seen, though nothing was fitted to them."}, "values": {"host_band_gap_eV": 0.91, "stable_charges": [0, -1], "transition_levels": [{"charges": "0/-1", "above_valence_band_eV": 0.33, "below_conduction_band_eV": 0.59}], "capture_of_a_carrier": {"check_of_the_relaxation_energy": {"method": "r²SCAN in VASP, on its own structures, corrected for each cell's size", "in_the_first_supercell_at_one_k_point_eV": 0.08, "in_96_atoms_with_four_k_points_eV": 0.06}, "charge_before": 0, "captures": "electron", "zero_phonon_line_eV": 0.59, "relaxation_energy_eV": 0.06, "mean_phonon_energy_meV": null, "huang_rhys_factor": null, "classical_barrier_to_nonradiative_capture_eV": null, "emission_peak_if_radiative_eV": 0.53, "emission_width_at_300_K_eV": 0.13}}}, "DD-RSH-CAM": {"method": {"name": "DD-RSH-CAM supercell at one k-point, with the atoms relaxed from where r²SCAN left them after a search in PBEsol, and corrected for its size, with r²SCAN's changes of energy in a larger supercell of 96 atoms at four k-points", "program": "Our DFT code, after the semilocal runs in VASP 6.6.1, with our own scripts for the search, the relaxations and the size correction", "known_error": "As it's run here, against 31 measured levels of 4d and 5d metals on a site (21 in Si or Ge), this method was 0.17 eV off on average, or 13% of the gap (32% at worst), and mostly too high, where guessing mid-gap is 25% off. Any that it didn't find in the gap (6) count as at its edge. That passed our mark. It gave no value for 2 more. For impurities of all sorts it missed our pass mark in Ge, since it lacked over a fifth of the levels and it often mistook the change from one guest to another: 30 levels were 23% of the gap off on average, and mostly too high. The tests of the method as it's run here weren't blind: the calculation, and our rules for which values count, were refined after results on those cases had been seen, though nothing was fitted to them."}, "values": {"host_band_gap_eV": 0.86, "stable_charges": [0, -1], "transition_levels": [{"charges": "0/-1", "above_valence_band_eV": 0.3, "below_conduction_band_eV": 0.56}]}}}, "formation_energy_from_the_elements_in_mid_gap": {"about": "The guest comes from its element at 0 K, and any atom that it replaces returns to its own, so no compound limits their chemical potentials. The Fermi level is in the middle of HSE06's gap, and each method has its own lowest charge there. The elements have r²SCAN's structures and magnetic orders in each method, but for weak moments and moves worth under 0.05 eV, and any change that r²SCAN found in a larger supercell is added in each. Unless it's noted otherwise, the r²SCAN and rev-vdW-DF2 values are VASP's, shifted by our DFT code's difference from it on single points in r²SCAN. The HSE06 value comes from the same code and supercells as its levels, with no dispersion forces. The rev-vdW-DF2 value comes from single points in VASP on r²SCAN's structures and spins, at each charge within 0.5 eV of the lowest in r²SCAN. HSE06's and rev-vdW-DF2's formation energies haven't been checked against measurements. HSE06's value rests on elemental Re, and a hybrid is poorly suited to a metal with partly filled d bands.", "r²SCAN": {"program": "VASP, shifted towards our DFT code", "charge": -1, "energy_eV": 2.55}, "HSE06": {"program": "our DFT code", "charge": -1, "energy_eV": 2.77, "by_charge_with_fermi_level_at_valence_band_top_eV": {"0": 2.9, "−1": 3.22}}, "rev-vdW-DF2": {"program": "VASP, shifted towards our DFT code", "charge": -1, "energy_eV": 2.55}, "agreement": {"on_the_sign": "they agree", "spread_eV": 0.22, "spread_as_percent_of_the_mean_size": 8}}, "explaining_quantities": {"about": "These are for the first supercell, and the charges that came out stable, except those whose energy is only an estimate. Each functional relaxes from the last one's structure, and stops once it's predicted to gain under 8 meV more (16 in r²SCAN, after its first step), so distances may be a few hundredths of an Å off its own minimum, or still the last one's. One k-point can split bonds that should be equal, by as much as 6% for a soft centre in a narrow gap, and so a splitting of that size doesn't show a real distortion. A guest's move off its site may be false too. Orbitals are Kohn–Sham ones at the supercell's one k-point, which misses the band edges, and count from that functional's own valence-band top with no correction for the cell's charge, so they aren't transition levels. The nearest atoms needn't all be bonded.", "host_band_edges_on_r²SCAN's_structure_with_the_mean_potentials_aligned": {"r²SCAN": {"valence_band_top_eV": 0.0, "conduction_band_bottom_eV": 0.57}, "HSE06": {"valence_band_top_eV": -0.23, "conduction_band_bottom_eV": 0.69}}, "host_static_permittivity_in_r²SCAN_principal_values": [12.4, 12.4, 12.4], "r²SCAN": {"moments_and_shares": "within VASP's atomic spheres", "nearest_atoms_of_the_replaced_atom_Å": {"Si": [2.36, 2.36, 2.36, 2.36]}, "by_charge": {"0": {"nearest_atoms_Å": {"Si": [2.37, 2.37, 2.37, 2.37]}, "guest_off_its_site_Å": 0.03, "largest_move_of_a_host_atom_Å": 0.04, "the_cell's_moment_μB": 1, "moment_on_the_guest_μB": 0.76, "highest_filled_orbital": {"eV": -0.21, "percent_on_the_guest": 65}, "lowest_empty_orbital": {"eV": 0.11, "percent_on_the_guest": 71}}, "-1": {"no_atom_moved_in_this_functional": true, "nearest_atoms_Å": {"Si": [2.33, 2.33, 2.33, 2.33]}, "guest_off_its_site_Å": 0.03, "largest_move_of_a_host_atom_Å": 0.06, "the_cell's_moment_μB": 0, "highest_filled_orbital": {"eV": -0.14, "percent_on_the_guest": 62}, "lowest_empty_orbital": {"eV": 1.16, "percent_on_the_guest": 34}}}}, "HSE06": {"moments_and_shares": "Hirshfeld's and Voronoi's, in our DFT code", "nearest_atoms_of_the_replaced_atom_Å": {"Si": [2.36, 2.36, 2.36, 2.36]}, "by_charge": {"0": {"nearest_atoms_Å": {"Si": [2.37, 2.37, 2.37, 2.37]}, "guest_off_its_site_Å": 0.03, "largest_move_of_a_host_atom_Å": 0.03, "the_cell's_moment_μB": 1, "moment_on_the_guest_μB": 0.81, "highest_filled_orbital": {"eV": -0.33, "percent_on_the_guest": 28}, "lowest_empty_orbital": {"eV": 0.67, "percent_on_the_guest": 48}}, "-1": {"nearest_atoms_Å": {"Si": [2.34, 2.34, 2.34, 2.34]}, "guest_off_its_site_Å": 0.02, "largest_move_of_a_host_atom_Å": 0.04, "the_cell's_moment_μB": 0, "highest_filled_orbital": {"eV": -0.19, "percent_on_the_guest": 37}, "lowest_empty_orbital": {"eV": 1.55, "percent_on_the_guest": 15}}}}, "DD-RSH-CAM": {"moments_and_shares": "Hirshfeld's and Voronoi's, in our DFT code", "nearest_atoms_of_the_replaced_atom_Å": {"Si": [2.36, 2.36, 2.36, 2.36]}, "by_charge": {"0": {"nearest_atoms_Å": {"Si": [2.36, 2.36, 2.36, 2.36]}, "guest_off_its_site_Å": 0.03, "largest_move_of_a_host_atom_Å": 0.03, "the_cell's_moment_μB": 1, "moment_on_the_guest_μB": 0.84, "highest_filled_orbital": {"eV": -0.33, "percent_on_the_guest": 27}, "lowest_empty_orbital": {"eV": 0.62, "percent_on_the_guest": 45}}, "-1": {"nearest_atoms_Å": {"Si": [2.33, 2.33, 2.33, 2.33]}, "guest_off_its_site_Å": 0.02, "largest_move_of_a_host_atom_Å": 0.05, "the_cell's_moment_μB": 0, "highest_filled_orbital": {"eV": -0.24, "percent_on_the_guest": 32}, "lowest_empty_orbital": {"eV": 1.49, "percent_on_the_guest": 13}}}}}, "structure": {"host": {"relaxed_in": "r²SCAN", "relaxed_by": "our DFT code", "cell": {"a": 3.886, "c": 5.493}, "sites": [["Ge", "1a", 0, 0, 0], ["Si", "1c", 0.5, 0.5, 0.5], ["Si", "2g", 0, 0.5, 0.2549]], "starting_structure": "an ordered model of a disordered alloy, made by putting other elements into a structure from the Materials Project or the Crystallography Open Database and relaxing it with the learned potential PET-OMat"}, "defect_in_r²SCAN": {"supercell_vectors_Å": [[-3.886, -7.771, -5.493], [3.886, -7.771, 5.493], [-7.771, 3.886, 5.493]], "the_16_nearest_atoms_from_the_guest_by_charge_Å": {"0": [["Si", 1.93, 0.01, -1.38], ["Si", -1.93, -0.02, -1.37], ["Si", 0.01, 1.96, 1.34], ["Si", 0.0, -1.97, 1.33], ["Ge", 1.97, 1.93, 2.72], ["Ge", -1.95, 1.95, 2.73], ["Ge", 1.95, -1.96, 2.72], ["Ge", -1.97, -1.94, 2.73], ["Si", 3.88, -0.01, -0.02], ["Si", 0.0, 3.89, -0.03], ["Si", -3.89, 0.0, -0.04], ["Si", 0.0, -3.89, -0.05], ["Ge", -1.94, 1.95, -2.78], ["Ge", 1.95, -1.96, -2.78], ["Ge", 1.93, 1.97, -2.79], ["Ge", -1.93, -1.98, -2.79]], "-1": [["Si", -1.9, -0.02, -1.34], ["Si", 1.92, -0.01, -1.33], ["Si", 0.04, 1.91, 1.34], ["Si", 0.03, -1.92, 1.33], ["Si", 0.03, 3.86, -0.01], ["Si", -3.86, -0.02, -0.02], ["Ge", -1.91, 1.94, 2.75], ["Ge", -1.91, 1.94, -2.76], ["Si", 0.03, -3.88, -0.01], ["Ge", -1.91, -1.96, 2.76], ["Si", 3.89, -0.01, 0.0], ["Ge", -1.92, -1.97, -2.76], ["Ge", 1.98, 1.96, 2.74], ["Ge", 1.98, 1.92, -2.77], ["Ge", 1.96, -1.97, 2.74], ["Ge", 1.97, -1.95, -2.76]]}}}, "notes": {"on all the methods": ["Charges from +3 to −1 were calculated, in a supercell of 48 atoms whose images lie 10.3 Å apart. There, at one mean-value k-point, away from Γ, VASP relaxed 60 defect structures with PBEsol, and then, with r²SCAN, the best at each charge that the defect held. A relaxation stops, often at its first step in the second functional, once it is predicted to gain under 4 meV more in the first or 8 meV in the second (16 after its first step), and that gain is counted. One that runs out of steps may have up to 50 meV left. The size correction (after Kumagai and Oba) uses a static permittivity of 12.4. Of the structures in PBEsol, 12 began from random distortions on the reported site, at charges of +1, 0 and −1. Where PBEsol left other forms near the best there, the lowest few were relaxed in r²SCAN too. Last, one in PBEsol began from the best structure of a nearby charge. That stage found no clearly lower state that is counted. Each of two sites of Si had its own search through the charges. The numbers here are for the site Si1, on which the defect costs least in r²SCAN, to within 0.05 eV, at a charge of 0.", "The levels on the other site are only for information, and are from r²SCAN's energies in the first supercell, counted from HSE06's valence-band top. On Si2 it costs 0.39 eV more in mid-gap, and has (+1/0) at 0.07 eV; (0/−1) at 0.46 eV.", "Only the nearest neighbours are listed, so longer bonds may be left out.", "An element's sites are numbered in the order in which the structure lists them.", "Every value leaves out spin–orbit coupling, which in r²SCAN narrows the host's gap by 0.04 eV (7%). It is strong in the 5d shell of Re, so any level or spin that involves that shell is less sure.", "The host was relaxed with its symmetry kept. On a coarser k-mesh that both codes took, VASP's gap with the supercell's PAW files differs from our DFT code's in HSE06 by +0.010 eV (+1.1%), and in DD-RSH-CAM by +0.031 eV (+3.5%).", "DD-RSH-CAM's share of exact exchange comes from the electronic permittivity in r²SCAN, and wasn't made self-consistent. Fitted to the screening in the random-phase approximation on r²SCAN's bands, its inverse range is 1.23 Å⁻¹.", "The search can still miss a lower structure. In 91 settled defects of a random sample, twelve further random starting structures at each charge that they held lowered the least energy at some Fermi level by over 0.1 eV in 11, in r²SCAN's first supercell. The median of those falls was 0.4 eV (17% of the gap), and the largest 1.9 eV. Counting unstable charges too, 27 of 424 states fell by over 0.1 eV. This record's values include no such further random structures.", "To scale any error here, 0.1 eV is 11% of this crystal's gap in HSE06. The tests and other runs of ours that the methods' notes cite mostly used earlier builds of the programs."], "on r²SCAN": ["Aligned by the mean electrostatic potential, HSE06's valence-band top lies 0.23 eV below r²SCAN's, and its conduction-band bottom 0.12 eV above r²SCAN's, whose gap is 0.57 eV with the supercell's settings. Unless it is said below, a deep level stays put while those edges move, so its depth changes by that edge's shift.", "With r²SCAN, VASP also relaxed the states that are stable or nearly so in a larger supercell, of 96 atoms whose images lie 13.5 Å apart, and corrected them likewise. That changed their energies by +0.17 eV at +1, +0.15 eV at 0 and +0.15 eV at −1. In that cell they and the perfect crystal were last relaxed with four k-points in place of one, which by itself changed their energies by up to 0.14 eV. The results include those changes, while the structures and the relaxation that follows a capture are the first cell's. Any other charge takes the change of the nearest one that was repeated. Counting from the valence-band top, the first cell alone gave (0/−1) at 0.32 eV. A still larger cell might move the formation energy by up to as much again, either way.", "No positive state was found to be stable in the gap (though the crossing (+1/0) lies only 0.05 eV inside the valence band).", "At a charge of 0, with one unpaired electron and 78% of the atoms' spin on one Re, it has 4 Si at 2.37 Å, where Si had 4 Si at 2.36 Å. At a charge of −1, it has 4 Si at 2.33 Å, where Si had 4 Si at 2.36 Å.", "These energies put the crystal 8 meV per atom above its competing phases of other formulas, which is within the functional's error, so it is taken as level with them, which narrows the chemical potentials' range or fixes them.", "At a charge of 0 the defect can capture an electron from the conduction-band bottom, which frees 0.60 eV. The atoms then move, by 1.1 amu^½ Å in mass-weighted distance, and give 0.08 eV to phonons, so the emission peaks at 0.52 eV. They relax too little within the cell for the phonons' energy to be told from noise, but by a classical estimate the band is 0.15 eV wide at half its height at 300 K. As it came, that energy is 40 meV, for a Huang–Rhys factor of 2.1, which is only for information. The two states' parabolas cross 0.82 eV up, which is the classical barrier to capture without light. Any error in HSE06's gap passes into these energies. This isn't the light of a transition within Re's own d or f shells, which wasn't calculated. With so little relaxation the barrier can't be told from noise either. In our tests of an earlier version of this method in GaN, emission peaks were 0.15 to 0.9 eV too low, or 4 to 26% of its gap.", "Where Re has a partly filled d or f shell, its levels are less sure, since r²SCAN misplaces such a shell.", "With the Fermi level at the valence-band top, the formation energy is 6.19 eV at a charge of +3. By these runs that charge is never stable, and in a larger cell the defect may not keep it.", "The chemical potentials rest on energies at 0 K in r²SCAN, by our DFT code, of the elements, the host and any competing phases, each relaxed within its symmetry and searched for lower magnetic states in small cells. Those phases were picked from lists of known and predicted crystals by earlier calculations and learned potentials' estimates, so one may have been missed. Unmeasured cells that seem to be only the host with a little of the guest weren't counted."], "on HSE06": ["Our DFT code then relaxed the perfect cell and four of the defect's structures in HSE06, on the same lattice. The perfect cell's atoms hardly moved. The valence-band top and the gap of 0.91 eV are HSE06's by our DFT code for the crystal's own cell, whose atoms were relaxed likewise, but on a k-mesh and with its symmetry kept. That narrowed the gap by 0.01 eV.", "At each structure's end our DFT code searched for a lower electronic state, with the net spin free. The atoms were held in that search, so it can miss a state that is lower only once they have moved. For the states that count it found none more than 0.03 eV lower.", "With r²SCAN, VASP also relaxed the states that are stable or nearly so in a larger supercell, of 96 atoms whose images lie 13.5 Å apart, and corrected them likewise. That changed their energies by +0.17 eV at +1, +0.15 eV at 0 and +0.15 eV at −1. In that cell they and the perfect crystal were last relaxed with four k-points in place of one, which by itself changed their energies by up to 0.14 eV. HSE06 wasn't run in that cell, and its energies at those charges are given the same changes. Any other charge takes the change of the nearest one that was repeated.", "As the Fermi level rises through the gap, the defect's charge goes from 0 to −1. (0/−1) lies 0.33 eV above the valence-band top and 0.59 eV below the conduction-band bottom. No positive state was found to be stable in the gap (though the crossing (+1/0) lies only 0.13 eV inside the valence band).", "Counting from the valence-band top, the study from r²SCAN's energies, in HSE06's gap of 0.92 eV on r²SCAN's structure, has (0/−1) at 0.32 eV.", "At a charge of 0, with one unpaired electron and 80% of the atoms' spin on one Re, it has 4 Si at 2.37 Å, where Si had 4 Si at 2.36 Å. At a charge of −1, it has 4 Si at 2.34 Å, where Si had 4 Si at 2.36 Å.", "The defect's own relaxation in HSE06 gained 0.01 eV at +3, 0.01 eV at +1, 0.01 eV at 0 and 0.01 eV at −1.", "At a charge of 0 the defect can capture an electron from the conduction-band bottom, which frees 0.59 eV. The atoms then move, by 0.7 amu^½ Å in mass-weighted distance, and give 0.06 eV to phonons, so the emission peaks at 0.53 eV. They relax too little within the cell for the phonons' energy to be told from noise, but by a classical estimate the band is 0.13 eV wide at half its height at 300 K. As it came, that energy is 44 meV, for a Huang–Rhys factor of 1.3, which is only for information. The two states' parabolas cross 1.3 eV up, which is the classical barrier to capture without light. Any error in HSE06's gap passes into these energies. This isn't the light of a transition within Re's own d or f shells, which wasn't calculated. With so little relaxation the barrier can't be told from noise either. This hybrid's light, as it's calculated here, wasn't checked against measurement.", "Where Re has a partly filled d or f shell, its levels are less sure, since its starting structures and spins come from semilocal functionals, and a hybrid too can misplace such a shell."], "on DD-RSH-CAM": ["Our DFT code then relaxed the perfect cell and four of the defect's structures in DD-RSH-CAM, on the same lattice. The perfect cell's atoms hardly moved. The valence-band top and the gap of 0.86 eV are DD-RSH-CAM's by our DFT code for the crystal's own cell, whose atoms were relaxed likewise, but on a k-mesh and with its symmetry kept. That narrowed the gap by 0.03 eV. DD-RSH-CAM's share of exact exchange falls from 100% at short range to 8% at long range, which is the inverse of the crystal's electronic permittivity, and is half way between at 0.4 Å.", "At each structure's end our DFT code searched for a lower electronic state, with the net spin free. The atoms were held in that search, so it can miss a state that is lower only once they have moved. For the states that count it found none more than 0.03 eV lower.", "With r²SCAN, VASP also relaxed the states that are stable or nearly so in a larger supercell, of 96 atoms whose images lie 13.5 Å apart, and corrected them likewise. That changed their energies by +0.17 eV at +1, +0.15 eV at 0 and +0.15 eV at −1. In that cell they and the perfect crystal were last relaxed with four k-points in place of one, which by itself changed their energies by up to 0.14 eV. DD-RSH-CAM wasn't run in that cell, and its energies at those charges are given the same changes. Any other charge takes the change of the nearest one that was repeated.", "As the Fermi level rises through the gap, the defect's charge goes from 0 to −1. (0/−1) lies 0.30 eV above the valence-band top and 0.56 eV below the conduction-band bottom. No positive state was found to be stable in the gap (though the crossing (+1/0) lies only 0.09 eV inside the valence band).", "Counting from the valence-band top, the study from r²SCAN's energies, in HSE06's gap of 0.9 eV, has (0/−1) at 0.32 eV. That puts (0/−1) 0.60 eV below HSE06's conduction-band bottom.", "At a charge of 0, with one unpaired electron and 80% of the atoms' spin on one Re, it has 4 Si at 2.36 Å, where Si had 4 Si at 2.36 Å. At a charge of −1, it has 4 Si at 2.33 Å, where Si had 4 Si at 2.36 Å.", "The defect's own relaxation in DD-RSH-CAM gained 0.01 eV at +3, 0.01 eV at +1, 0.01 eV at 0 and 0.00 eV at −1.", "At a charge of 0 the defect can capture an electron from the conduction-band bottom, which frees 0.56 eV. The atoms then move, by 0.7 amu^½ Å in mass-weighted distance, and give 0.05 eV to phonons, so the emission peaks at 0.51 eV. They relax too little within the cell for the phonons' energy to be told from noise, but by a classical estimate the band is 0.12 eV wide at half its height at 300 K. As it came, that energy is 43 meV, for a Huang–Rhys factor of 1.1, which is only for information. The two states' parabolas cross 1.4 eV up, which is the classical barrier to capture without light. Any error in DD-RSH-CAM's gap passes into these energies. This isn't the light of a transition within Re's own d or f shells, which wasn't calculated. With so little relaxation the barrier can't be told from noise either. This hybrid's light, as it's calculated here, wasn't checked against measurement.", "Where Re has a partly filled d or f shell, its levels are less sure, since its starting structures and spins come from semilocal functionals, and a hybrid too can misplace such a shell."]}, "run_times": ["HSE06 single point, with a search for lower states, in our DFT code, 2 runs (48 atoms): 58 to 103 s each on 8 vCPUs (Intel Xeon).", "HSE06 relaxation, with a search for lower states, in our DFT code, 5 runs (48 atoms): 117 to 859 s each on 8 vCPUs (AMD EPYC, Intel Xeon).", "HSE06 band edges of the host in our DFT code, 2 runs (4 atoms): 7 to 33 s each on 16 vCPUs (Intel Xeon).", "HSE06 relaxation of the host's own cell in our DFT code (4 atoms): 11 s on 8 vCPUs (Intel Xeon).", "DD-RSH-CAM single point, with a search for lower states, in our DFT code, 2 runs (48 atoms): 131 to 188 s each on 8 vCPUs (Intel Xeon).", "DD-RSH-CAM relaxation, with a search for lower states, in our DFT code, 5 runs (48 atoms): 64 to 883 s each on 8 vCPUs (AMD EPYC, Intel Xeon).", "DD-RSH-CAM band edges of the host in our DFT code, 2 runs (4 atoms): 8 to 38 s each on 16 vCPUs (Intel Xeon).", "DD-RSH-CAM relaxation of the host's own cell in our DFT code (4 atoms): 11 s on 8 vCPUs (AMD EPYC).", "HSE06 single point of a reference in our DFT code, 2 runs (2 atoms): 7 to 20 s each on 8 vCPUs (AMD EPYC).", "r²SCAN single point, with a search for lower states, in our DFT code, 3 runs (48 atoms): 41 to 104 s each on 8 vCPUs (AMD EPYC, Intel Xeon).", "r²SCAN single point of a reference in our DFT code, 2 runs (2 atoms): 2 to 13 s each on 8 vCPUs (AMD EPYC, Intel Xeon).", "G₀W₀ of the host in our DFT code (4 atoms): 34 s on 16 vCPUs (Intel Xeon).", "G₀W₀ of a doped supercell in our DFT code (48 atoms): 176 s on 16 vCPUs (Intel Xeon)."]}